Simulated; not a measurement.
{"subject": "Diffusion of one H adatom on bare GaN(10-10)", "series": ["Adatoms on bare GaN(10-10), in which the adatom changes", "H adatoms on bare faces of compounds and semiconductors, in which the substrate changes"], "substrate": "The cell has Ga₄₈N₄₈ and one adatom, in 10.85 × 10.35 Å at 118°, and is 24.6 Å high. The slab was cut from the bulk crystal, with 4 bilayers and a bare, relaxed back. The lowest 2 are held. Its lattice constants are r²SCAN+rVV10's. The clean slab was relaxed in each semilocal method, also from one random shake, which found nothing lower by over 0.02 eV.", "method": {"r²SCAN+rVV10": "Plane-wave PAW in the DFT code, with a cutoff of 510 eV (the middle of a smooth one), 2 × 2 k-points centred on Γ, Gaussian smearing of 0.01 eV extrapolated to zero, and a dipole correction. Spin is collinear, with a free moment. Each site and saddle is converged to 0.03 eV/Å on DFT's own forces, and each saddle's DFT curvature along its path is negative or nearly zero, unless a doubt says otherwise. Forces had an SCF tolerance of 1e-6 eV an atom, which is looser than the default. Each energy had the default, and the program's search for lower electronic states.", "rev-vdW-DF2": "Converged in the same way in the same cell, with a cutoff of 510 eV. Its points began at r²SCAN+rVV10's, and it had no search of its own for other sites or paths.", "PBEsol": "Converged in the same way in the same cell, with a cutoff of 510 eV. Its points began at r²SCAN+rVV10's, and it had no search of its own for other sites or paths.", "HSE06+D3(BJ)": "Single points on r²SCAN+rVV10's structures, at 510 eV, with the search for lower electronic states. D3 has its published weights, under which its coefficients can jump along a path, so the barriers are HSE06's without it. Only each route's highest saddle was repeated.", "search": "The learned potential PET-MAD-S v1.6.0, corrected to this case's 99 r²SCAN+rVV10 points, proposed the structures. From 18 unlike places it found 10 sites and traced 16 paths between sites. Exchange with the surface's atoms isn't covered. Every energy here is DFT's, but which sites a saddle joins, and the stability of each point in other directions, rest on that corrected potential. Its last rounds also let routes stop at minima beneath the surface that lie above the lowest site, and those then count among its sites.", "left_out": "The energies have no zero-point or thermal part, and no spin–orbit coupling. The cell is neutral, and the surface has no defects but those named."}, "known_errors": ["Against 87 measured barriers on flat faces, mostly of metals, r²SCAN+rVV10's median error is 26% (0.08 eV), more often too high than too low, which misses our mark of 20%. Between cases that share an adatom or a substrate and differ by over 0.1 eV, it has the right order in 169 of 186 pairs, with a mean error of 47% of the mean difference. The measurements have errors too, and those of different laboratories sometimes differ severalfold. Only 9 of them aren't on metals (Ge(001), Si(001), TiO2(110), graphene), and there the median error is 31% (0.09 eV), or 26% in PBEsol.", "Against 26 measured adsorption energies of metal atoms, nearly all on metals, r²SCAN+rVV10's median error is 26% (0.53 eV; always guessing the measured median gives 15%), and it binds too strongly in 21. That misses our mark of 10%.", "A harder search from other starts, begun on another potential, was made for 19 random cases of this sort (4 slower ones, on the less symmetric faces above all, had not ended, and may do worse). It changed 1 of 18 barriers by over 0.03 eV (+0.12 eV), and 3 more had a value in only one of the searches. Rearranged structures are only met by chance, and it met one over 0.1 eV below the usual search's lowest in 4 of those cases. In one its lowest site was 0.1 eV (3%) lower.", "Thicker or wider slabs of this sort weren't tried with an adatom."], "meanings": "An adsorption energy is from the clean slab and the free atom, and is negative where the atom binds. A barrier for hopping is the highest saddle on the lowest route that was found from the adatom's lowest site to a copy of it, less that site's energy. A structure counts as rearranged, and not as a site, if an atom of the slab has left its place, or if the adatom lies over 2 Å below where it would touch the slab from above (by covalent radii).", "energies_eV": {"barrier for hopping, in the easiest direction": {"r²SCAN+rVV10": 2.062, "rev-vdW-DF2": 2.066, "PBEsol": 1.998, "HSE06": 2.16}, "barrier for hopping, in any other direction": {"r²SCAN+rVV10": 2.29, "rev-vdW-DF2": 2.16, "PBEsol": 2.045, "HSE06": 2.35}, "adsorption energy": {"r²SCAN+rVV10": -2.999, "rev-vdW-DF2": -3.016, "PBEsol": -2.921, "HSE06+D3(BJ)": -2.928}}, "agreement_between_methods": ["The barrier for hopping spans 0.162 eV among these 4 methods, or 8% of their mean size.", "The adsorption energy spans 0.095 eV among these 4 methods, or 3% of their mean size.", "They agree on the sign of each energy that more than one of them gives."], "rates_per_second": {"about": "At 25, 100, 250 and 400 °C, for crossing one copy of that saddle from the site that its barrier counts from, by transition-state theory with no tunnelling or recrossing. Every method takes r²SCAN+rVV10's prefactors, which treat the adatom alone, on a held slab, as a quantum harmonic oscillator. The prefactors haven't been checked against measurements, and an error of 0.1 eV in a barrier changes a rate 49-fold at 25 °C and 5.6-fold at 400 °C.", "hopping, in the easiest direction": {"prefactor": "1.0e16, 2.9e15, 7.6e14, 3.9e14 (from vibrations of 26.7, 26.9 and 100.3 THz at the site, and 17.6 and 44.9 THz across the saddle)", "r²SCAN+rVV10": "1.4e-19, 4.1e-13, 1.0e-5, 1.4e-1", "rev-vdW-DF2": "1.2e-19, 3.6e-13, 9.6e-6, 1.3e-1", "PBEsol": "1.7e-18, 3.0e-12, 4.3e-5, 4.2e-1", "HSE06": "3.1e-21, 2.0e-14, 1.2e-6, 2.6e-2", "fastest_over_slowest": "5.5e2, 1.5e2, 36, 16"}, "hopping, in any other direction": {"prefactor": "1.4e15, 5.8e14, 2.1e14, 1.3e14 (from vibrations of 26.7, 26.9 and 100.3 THz at the site, and 38.6 and 47.4 THz across the saddle)", "r²SCAN+rVV10": "2.8e-24, 6.8e-17, 1.9e-8, 9.1e-4", "rev-vdW-DF2": "4.4e-22, 3.9e-15, 3.3e-7, 8.5e-3", "PBEsol": "3.9e-20, 1.4e-13, 4.3e-6, 6.2e-2", "HSE06": "2.7e-25, 1.1e-17, 4.9e-9, 3.2e-4", "fastest_over_slowest": "1.4e5, 1.3e4, 8.7e2, 1.9e2"}}, "routes_in_r²SCAN+rVV10": {"barrier for hopping, in the easiest direction": "The route runs across [1-210]. On the corrected potential the route has 2 moves, of 2.7 and 2.7 Å, and advances by (-2.5, 4.5) Å.", "barrier for hopping, in any other direction": "The route runs along [1-210]. On the corrected potential the route has 4 moves, of 2.4, 2.0, 2.0 and 2.4 Å, and advances by (2.8, 1.5) Å. It stops at a minimum beneath the surface. "}, "sites_and_saddles_in_r²SCAN+rVV10": {"lowest site": {"nearest_neighbours_A": "1 N at 1.02", "height_over_the_clean_slab's_outermost_atom_A": 0.95, "most_displaced_atom_of_the_slab": "Ga, by 0.46 Å", "adatom's_Bader_charge_e": 0.36, "adatom's_Hirshfeld_moment_muB": 0.01, "cell's_moment_muB": 1.0, "highest_filled_and_lowest_empty_level_at_the_sampled_k_points_from_the_vacuum_eV": {"r²SCAN+rVV10": [-4.52, -3.86], "HSE06+D3(BJ)": [-4.65, -3.45]}, "atoms_around_the_adatom_A": "H 0.00 0.00 0.00; N 0.16 -0.30 -0.96; Ga 1.29 1.03 -1.81; Ga -1.57 -0.52 -1.81; Ga 1.11 -2.05 -0.78; N -2.46 1.20 -1.83; N 0.33 2.72 -1.83; Ga -1.47 2.70 -1.23; N 2.94 1.22 -0.94; N -2.63 -1.80 -0.94; N 2.77 -1.81 -1.83; N 0.01 -3.31 -1.83; Ga 3.80 -0.36 -1.20; Ga -1.76 -3.38 -1.20; N 1.54 0.47 -3.68; N -1.23 -1.04 -3.68"}, "saddle of the hop in the easiest direction": {"energy_over_the_lowest_site_eV": 2.062, "nearest_neighbours_A": "1 N at 1.63, 1 Ga at 1.67", "height_over_the_clean_slab's_outermost_atom_A": 1.24, "most_displaced_atom_of_the_slab": "Ga, by 0.22 Å", "adatom's_Bader_charge_e": -0.11, "adatom's_Hirshfeld_moment_muB": 0.16, "cell's_moment_muB": 1.0, "highest_filled_and_lowest_empty_level_at_the_sampled_k_points_from_the_vacuum_eV": {"r²SCAN+rVV10": [-5.2, -4.07], "HSE06+D3(BJ)": [-5.49, -3.63]}, "adatom's_rough_share_of_the_motion_along_the_path": 0.65, "atoms_around_the_adatom_A": "H 0.00 0.00 0.00; N -0.42 0.77 -1.37; Ga 0.50 -0.91 -1.31; Ga 0.72 2.10 -2.07; Ga -2.15 0.54 -2.07; N 2.22 -0.77 -2.13; N -0.57 -2.29 -2.13; N 2.38 2.28 -1.23; N -3.21 -0.76 -1.23; Ga 3.23 0.70 -1.49; Ga -2.35 -2.33 -1.49"}, "saddle of the hop in another direction": {"energy_over_the_lowest_site_eV": 2.29, "place": "beneath the surface", "nearest_neighbours_A": "1 N at 1.29, 1 N at 1.37, 1 Ga at 1.94, 1 Ga at 2.28, 1 Ga at 2.32", "height_over_the_clean_slab's_outermost_atom_A": -1.67, "most_displaced_atom_of_the_slab": "Ga, by 0.60 Å", "adatom's_Bader_charge_e": 0.43, "adatom's_Hirshfeld_moment_muB": 0.0, "cell's_moment_muB": 1.0, "highest_filled_and_lowest_empty_level_at_the_sampled_k_points_from_the_vacuum_eV": {"r²SCAN+rVV10": [-4.41, -3.94], "HSE06+D3(BJ)": [-4.53, -3.53]}, "adatom's_rough_share_of_the_motion_along_the_path": 0.79, "atoms_around_the_adatom_A": "H 0.00 0.00 0.00; N 0.61 0.38 -1.08; N -0.58 -0.27 1.21; Ga 0.40 1.26 1.42; Ga -1.08 0.26 -1.99; Ga 1.59 -1.29 -1.10; Ga -2.41 -0.47 0.78; Ga 0.21 -1.94 1.77; N -2.16 -1.05 -1.11; N 1.92 -1.79 0.77; N -0.55 2.81 0.91; Ga 1.72 1.75 -1.92; N 2.17 1.27 1.84; Ga -1.20 -2.74 -1.09; Ga 2.91 -0.35 1.42; N 0.50 -2.59 -1.99; N -1.97 1.99 -1.96; N -0.88 -3.29 0.77; Ga -0.88 3.31 -1.08; N -3.34 1.24 0.80; N -0.75 -0.31 -3.81; Ga -2.38 2.74 1.43; N 3.30 -1.06 -1.98; N 0.82 3.48 -1.96; N 3.42 1.99 -1.02; Ga 3.18 2.58 0.90"}, "other site 1": {"energy_over_the_lowest_site_eV": 1.14, "nearest_neighbours_A": "1 Ga at 1.54", "height_over_the_clean_slab's_outermost_atom_A": 1.65, "most_displaced_atom_of_the_slab": "Ga, by 0.44 Å", "adatom's_Bader_charge_e": -0.36, "adatom's_Hirshfeld_moment_muB": 0.02, "cell's_moment_muB": 1.0, "highest_filled_and_lowest_empty_level_at_the_sampled_k_points_from_the_vacuum_eV": {"r²SCAN+rVV10": [-5.97, -4.92]}, "atoms_around_the_adatom_A": "H 0.00 0.00 0.00; Ga -0.15 0.28 -1.51; N -1.06 1.95 -1.90; N 1.52 0.49 -2.53; N -1.24 -1.00 -2.53; N 1.37 -2.53 -1.68; Ga 2.46 -1.20 -2.45; Ga -0.34 -2.72 -2.45; Ga 2.54 1.95 -1.91; Ga -3.02 -1.07 -1.91"}}, "clean_surface": {"band_edges_on_a_Γ_centred_2x2_mesh_from_the_vacuum_eV": {"r²SCAN+rVV10": [-5.87, -3.9], "HSE06+D3(BJ)": [-6.27, -3.46]}, "the_same_at_the_k_points_of_the_adatom's_runs,_which_can_miss_the_edges": {"r²SCAN+rVV10": [-5.87, -3.91], "HSE06+D3(BJ)": [-6.27, -3.46]}}, "free_atom": {"moment_muB": {"r²SCAN+rVV10": 1.0, "rev-vdW-DF2": 1.0, "PBEsol": 1.0, "HSE06+D3(BJ)": 1.0}}, "notes_on_the_results": {"doubts": ["The saddle of the hop in another direction lies beneath the surface."]}, "run_times": ["r²SCAN+rVV10 relaxation of a clean slab (96 atoms): 100 s on 16 vCPUs (AMD EPYC).", "search for sites and paths on the learned potential PET-MAD-S v1.6.0 (97 atoms): 176 s on 8 vCPUs (AMD EPYC).", "r²SCAN+rVV10 single points that steer the search in the DFT code, 12 runs (97 atoms): 59 to 272 s each on 16 vCPUs (AMD EPYC, Intel Xeon, Intel Xeon 6975P-C).", "search for sites and paths on the learned potential PET-MAD-S v1.6.0, corrected to the DFT points so far, 9 runs (97 atoms): 176 to 854 s each on 8 vCPUs (AMD EPYC, Intel Xeon).", "r²SCAN+rVV10 points that settle a minimum, and its search for lower states, in the DFT code, 3 runs (97 atoms): 592 to 2,538 s each on 16 vCPUs (AMD EPYC, Intel Xeon).", "r²SCAN+rVV10 points that settle a saddle, and its search for lower states, in the DFT code, 7 runs (97 atoms): 565 to 1,744 s each on 16 vCPUs (AMD EPYC, AMD EPYC 9755, Intel Xeon).", "r²SCAN+rVV10 single point of a clean slab, with the search for lower states, in the DFT code (96 atoms): 75 s on 16 vCPUs (AMD EPYC).", "r²SCAN+rVV10 states of a free atom in the DFT code (1 atoms): 43 s on 8 vCPUs (AMD EPYC).", "r²SCAN+rVV10 single point of a clean slab, for its band edges, in the DFT code (96 atoms): 11 s on one H200.", "r²SCAN+rVV10 single points for the adatom's vibrations in the DFT code, 3 runs (97 atoms): 192 to 274 s each on 16 vCPUs (AMD EPYC).", "rev-vdW-DF2 relaxation of a clean slab, 2 runs (96 atoms): 28 to 140 s each on 16 vCPUs (AMD EPYC).", "rev-vdW-DF2 single point of a clean slab, with the search for lower states, in the DFT code (96 atoms): 91 s on 16 vCPUs (AMD EPYC).", "rev-vdW-DF2 states of a free atom in the DFT code (1 atoms): 23 s on 8 vCPUs (AMD EPYC).", "rev-vdW-DF2 points that settle a minimum, and its search for lower states, in the DFT code (97 atoms): 414 s on 16 vCPUs (Intel Xeon).", "rev-vdW-DF2 points that settle a saddle, and its search for lower states, in the DFT code, 3 runs (97 atoms): 295 to 503 s each on 16 vCPUs (AMD EPYC, Intel Xeon).", "PBEsol relaxation of a clean slab, 2 runs (96 atoms): 22 to 100 s each on 16 vCPUs (AMD EPYC).", "PBEsol single point of a clean slab, with the search for lower states, in the DFT code (96 atoms): 62 s on 16 vCPUs (AMD EPYC).", "PBEsol states of a free atom in the DFT code (1 atoms): 8 s on 8 vCPUs (AMD EPYC).", "PBEsol points that settle a minimum, and its search for lower states, in the DFT code (97 atoms): 207 s on 16 vCPUs (AMD EPYC).", "PBEsol points that settle a saddle, and its search for lower states, in the DFT code, 3 runs (97 atoms): 325 to 3,303 s each on 16 vCPUs (AMD EPYC, Intel Xeon).", "HSE06+D3(BJ) single point of a clean slab, with the search for lower states, in the DFT code (96 atoms): 38 s on one H200.", "HSE06+D3(BJ) states of a free atom in the DFT code (1 atoms): 17 s on 8 vCPUs (AMD EPYC).", "HSE06+D3(BJ) single point of a clean slab, for its band edges, in the DFT code (96 atoms): 11 s on one H200.", "HSE06+D3(BJ) single points, with the search for lower states, in the DFT code (97 atoms): 100 s on one H100."]}